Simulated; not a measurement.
{"formula": "ZrO2", "space_group": "Pca2_1", "property": "point defect", "of": {"defect": "Ge on Zr's site"}, "method": {"name": "r²SCAN supercell at one k-point, searched from several starting structures in PBEsol, corrected for its size, and set against HSE06's band edges, with the energies of the states that are stable or nearly so from a larger supercell of 192 atoms", "program": "VASP 6.6.1, with our DFT code for the band edges and the permittivity, and pydefect 0.10.1 for the correction", "known_error": "This sort of defect wasn't checked systematically, but donors' levels deeper than 0.1 eV were 0.4 eV from measured ones on average, and anion vacancies' 0.6 eV, and localised holes were up to 0.8 eV too deep; formation energies were 0.5 eV off for Schottky and Frenkel pairs, nearly all in halides, and a like calculation of neutral oxygen vacancies was 0.8 eV off; those tests had no larger supercell."}, "notes": ["Charges from +2 to −2 were calculated, in a supercell of 96 atoms whose images lie 10.6 Å apart. There, at one mean-value k-point, away from Γ, VASP relaxed 44 defect structures with PBEsol, and then, with r²SCAN, the best at each charge that the defect held. A relaxation stops, often at its first step in the second functional, once it is predicted to gain under 4 meV more in the first or 8 meV in the second, and that gain is counted. One that runs out of steps may have up to 50 meV left. The size correction (after Kumagai and Oba) uses a static permittivity of 22 to 28 by axis.", "The remaining notes are on the crystal's structure and ground state.", "The gap in r²SCAN is typically 20 to 30% too narrow, by our tests."], "caution": "Some of these results are doubtful; see the notes after them.", "values": {"host_band_gap_eV": 5.5, "stable_charges": [2, 1, 0, -2], "transition_levels": [{"charges": "+2/+1", "above_valence_band_eV": null, "below_conduction_band_eV": null}, {"charges": "+1/0", "above_valence_band_eV": 0.89, "below_conduction_band_eV": 4.61, "kind": "hole localised at the defect"}, {"charges": "0/-2", "above_valence_band_eV": 3.81, "below_conduction_band_eV": 1.69}], "formation_energy_with_fermi_level_at_valence_band_top_eV": {"+2": -0.25, "+1": 0.63, "0": 1.52, "-1": 5.58, "-2": 9.13}, "formation_energy_with_fermi_level_in_mid_gap_eV": 1.52, "growth_for_these_energies": {"favours_the_defect": "most", "chemical_potentials_from_elements_at_0_K_eV": {"Ge": -3.51, "Zr": -8.98}, "in_equilibrium_with": ["solid Zr₃GeO₈ from the Materials Project"]}, "unpaired_electrons": {"+2": 0, "+1": 1, "0": 0, "-2": 0}, "capture_of_a_carrier": {"charge_before": -2, "captures": "hole", "zero_phonon_line_eV": 3.55, "relaxation_energy_eV": 1.21, "mean_phonon_energy_meV": 59, "huang_rhys_factor": 20.5, "classical_barrier_to_nonradiative_capture_eV": 1.13, "emission_peak_if_radiative_eV": 2.34, "emission_width_at_300_K_eV": 0.7}}, "structure": {"cell": {"a": 5.287, "b": 5.073, "c": 5.098}, "sites": [["Zr", "4a", 0.0306, 0.2336, 0], ["O", "4a", 0.1342, 0.4323, 0.3582], ["O", "4a", 0.2294, 0.9637, 0.7512]], "relaxed_in": "r²SCAN", "starting_structure": "a calculated one from the Materials Project"}, "ground_state": {"method": "r²SCAN", "program": "our DFT code", "energy_above_hull_meV_per_atom": 17, "magnetic_order": "none"}, "notes_on_the_results": {"notes": ["Aligned by the mean electrostatic potential, HSE06's valence-band top lies 0.73 eV below r²SCAN's, and its conduction-band bottom 0.38 eV above r²SCAN's, whose gap is 4.39 eV with the supercell's settings. Unless it is said below, a deep level stays put while those edges move, so its depth changes by that edge's shift.", "With r²SCAN, VASP also relaxed the states that are stable or nearly so in a larger supercell, of 192 atoms whose images lie 14.4 Å apart, and corrected them likewise. That changed their energies by +0.05 eV at +2, +0.02 eV at +1, +0.03 eV at +1 with the hole trapped, +0.02 eV at 0, 0.00 eV at −1 and −0.01 eV at −2. The results include those changes, while the structures, the relaxation that follows a capture and any other state's energy are the first cell's. Counting from the valence-band top, the first cell alone gave (+2/0) at 0.90 eV; (0/−2) at 3.82 eV.", "The level (+2/+1) isn't settled, since if the localised hole comes out too deep, it comes out too near the valence band. The crossing (+2/0) doesn't depend on that, and lies 0.88 eV above the valence-band top. At the level (+1/0) the hole is localised on a single O (one with 1 Ge and 2 Zr neighbours). Its energy is taken from the orbital that it empties, in the distorted cell with that orbital filled, since r²SCAN would spread it out, and moves with the valence-band top from r²SCAN to HSE06. The level (0/−2) takes more than one electron at once (negative U), and there the charge −1 lies 0.26 eV higher.", "At a charge of 0, it has 6 O at 1.87 to 2.15 Å, where Zr had 7 O at 2.04 to 2.27 Å, and lies 0.3 Å off the site. At a charge of +2, it has 6 O at 1.84 to 2.04 Å, where Zr had 7 O at 2.04 to 2.27 Å, and lies 0.4 Å off the site, and one O atom has moved 1.5 Å off its site. At a charge of −2, it has 4 O at 2.00 to 2.36 Å, where Zr had 7 O at 2.04 to 2.27 Å. At a charge of +1 the defect has the localised hole. 68% of its orbital is on one O, with 20% in all on two more O nearby. The first O's bond to Ge, of 1.87 Å, lengthens by 0.03 Å, and its 2 bonds to Zr, of 2.25 Å, lengthen by between 0.17 and 0.27 Å. Another bond of 2.15 Å, between one Ge and one O, shortens by 0.18 Å.", "At a charge of −2 the defect can capture a hole from the valence-band top, which frees 3.55 eV. The atoms then move, by 2.1 amu^½ Å in mass-weighted distance, and give 1.21 eV to phonons, so the emission peaks at 2.34 eV. Of that relaxation, 0.29 eV is the correction for the cell's size, mostly for the ions' polarisation beyond it. The motion and its forces are only those within the cell. By the forces that set off that motion, the phonons' mean energy is 59 meV, and so the Huang–Rhys factor is 20. That makes the band 0.63 eV wide at half its height in the cold, and 0.70 eV at 300 K. The two states' parabolas cross 1.1 eV up, which is the classical barrier to capture without light. Any error in HSE06's gap passes into these energies. This capture is at the level (−1/−2), 3.55 eV above the valence-band top and 1.95 eV below the conduction-band bottom. That isn't among the levels above, since the state at a charge of −1 misses being stable by 0.26 eV where it comes nearest. In that state, with one unpaired electron and 45% of the atoms' spin on one Ge, it has 5 O at 1.90 to 2.31 Å, where Zr had 7 O at 2.04 to 2.27 Å, and lies 0.3 Å off the site. Stiff modes rule the phonons' mean energy, so the Huang–Rhys factor is a lower bound. The hole is taken from its band's edge, though by this method it first traps itself in this crystal, by 0.52 eV, which would lower the zero-phonon line by as much. In our tests in GaN, this method's emission peaks were 0.15 to 0.9 eV too low.", "By this method a hole also traps itself in the perfect crystal, by 0.52 eV, so no more than the rest of its depth binds it to the defect.", "These numbers aren't settled, and are only for information. Counted from the valence-band top, the runs put the level (+2/+1) at 0.88 eV.", "O₂ is taken as no richer than at 1000 K and 1 bar, and all else is at 0 K. With the Fermi level less than 0.13 eV above the valence-band top, or less than 0.93 eV below the conduction-band bottom, its energy is below zero, so it would form until it had pushed the Fermi level back.", "The charge +1 is stable by only 0.01 eV, which is within this method's error, so it may not be stable at all. An electron that might trap itself beside it wasn't sought. This Ge has no valence electron left to give once the defect's charge is 0, so at +2 the further holes are on the host's atoms, some of which may have formed a new bond. Only the nearest neighbours are listed, so longer bonds may be left out. HSE06 often makes so wide a gap too narrow, by a few tenths of an eV or, in the widest, by over 2 eV, so levels may lie further from one edge or both than is given, and one just inside the true gap may be missed. The edges' error also passes into the formation energies of charged states, and of those with a shallow or localised carrier.", "The remaining notes are on the crystal's structure and ground state.", "The crystal lies 17 meV per atom above another structure of this formula, a measured one (COD 2300296) in space group P2_1/c."]}, "run_times": {"this_property": ["Our DFT code, r²SCAN single point (12 atoms, 72 k-points): 4 s on 4 vCPUs (AMD EPYC).", "Our DFT code, HSE06 single point with band energies (12 atoms, 36 k-points, bands at 8 k-points): 55 s on 16 vCPUs (Intel Xeon).", "Our DFT code, r²SCAN single point with band energies (12 atoms, 128 k-points, bands at 4 k-points): 6 s on 4 vCPUs (AMD EPYC).", "Our DFT code, r²SCAN DFPT Γ-point phonons, permittivity and Born charges with their ground state (12 atoms, 72 k-points, further k-points of its own for the field's response): 13 s on 16 vCPUs (AMD EPYC).", "pydefect, finite-size charge corrections, 61 runs: 2 to 8 s each on 4 vCPUs, summing to 2.9 min.", "Its runs, timed or not, include those on the perfect crystal, and any on an element, but not those behind its hull of competing phases."]}}